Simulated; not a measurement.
{"formula": "Li2HPO3·H2O", "space_group": "P2_1/c", "property": "point defect", "of": {"defect": "interstitial Li"}, "method": {"name": "HSE06 supercell at one k-point, with the atoms held where r²SCAN+rVV10 left them after a search in PBEsol, and corrected for its size", "program": "VASP 6.6.1, with our DFT code for the band gap and the permittivities, and pydefect 0.10.1 for the correction"}, "notes": ["Charges from +1 to −1 were calculated, in a supercell of 160 atoms whose images lie 10.0 Å apart. There, at one mean-value k-point, away from Γ, VASP relaxed eight defect structures with PBEsol, and then, with r²SCAN+rVV10, the best at each charge that the defect held. A relaxation stops, often at its first step in the second functional, once it is predicted to gain under 4 meV more in the first or 8 meV in the second, and that gain is counted. One that runs out of steps may have up to 50 meV left. The size correction (after Kumagai and Oba) uses a static permittivity of 4.0 to 5.9 by axis.", "Only its likeliest places were calculated, so a lower one may have been missed. Only the nearest neighbours are listed, so longer bonds may be left out.", "The remaining notes are on the crystal's structure and ground state.", "The gap in r²SCAN+rVV10 is typically 20 to 30% too narrow, by our tests."], "caution": "Some of these results are doubtful; see the notes after them.", "structure": {"cell": {"a": 4.985, "b": 8.975, "c": 16.646, "beta": 93.41}, "sites": [["Li", "4e", 0.1771, 0.1478, 0.0468], ["Li", "4e", 0.1887, 0.6796, 0.6114], ["Li", "4e", 0.3047, 0.6686, 0.9461], ["Li", "4e", 0.3069, 0.1569, 0.4399], ["H", "4e", 0.0755, 0.7358, 0.2511], ["H", "4e", 0.2271, 0.0111, 0.8078], ["H", "4e", 0.2271, 0.0632, 0.288], ["H", "4e", 0.3062, 0.0225, 0.6818], ["H", "4e", 0.2884, 0.0802, 0.1984], ["H", "4e", 0.3886, 0.7341, 0.2426], ["P", "4e", 0.2002, 0.0113, 0.602], ["P", "4e", 0.3023, 0.0019, 0.8905], ["O", "4e", 0.1054, 0.5066, 0.8952], ["O", "4e", 0.18, 0.6394, 0.4222], ["O", "4e", 0.185, 0.1425, 0.9276], ["O", "4e", 0.2238, 0.7112, 0.7281], ["O", "4e", 0.2623, 0.1378, 0.2473], ["O", "4e", 0.3021, 0.1481, 0.5581], ["O", "4e", 0.3106, 0.6331, 0.0671], ["O", "4e", 0.3907, 0.0002, 0.1028]], "relaxed_in": "r²SCAN+rVV10", "starting_structure": "a calculated one from the Materials Project"}, "values": {"host_band_gap_eV": 7.91, "stable_charges": [1], "further_charges_may_be_stable": true, "transition_levels": []}, "ground_state": {"method": "r²SCAN+rVV10", "program": "our DFT code", "energy_above_hull_meV_per_atom": 18, "magnetic_order": "none"}, "notes_on_the_results": {"notes": ["VASP then ran HSE06 on three of the defect's structures and on the perfect cell, with the atoms held. Those are the states that were stable in r²SCAN or might become so, and the hybrid hasn't tested any other charge. The valence-band top is the perfect cell's highest level, moved by r²SCAN's step from its k-point to the true top, and the gap of 7.9 eV is HSE06's by our DFT code.", "The study in r²SCAN has these doubts. A charge more negative than 0 would be unusual for this defect, and isn't counted. Whether a charge more negative than +1 is stable isn't known, since that turns on an energy that this method can't give. The hybrid ran only on its structures, so a level beside a charge of −1 isn't settled here either.", "As the Fermi level rises through the gap, the defect's charge seems to go from +1 to −1. (+1/−1) isn't settled, and came out 4.89 eV above the valence-band top and 3.03 eV below the conduction-band bottom. It takes more than one electron at once (negative U), and there the charge 0 lies 1.61 eV higher.", "Counting from the valence-band top, the study from r²SCAN+rVV10's energies, in the same gap, has (+1/−1) at 4.63 eV. Not all of that study's levels are settled.", "At a charge of +1, it has 4 O at 1.90 to 2.24 Å, 1 Li at 2.19 Å and 2 H at 2.21 to 2.26 Å. At a charge of −1, it has 3 O at 1.88 to 2.04 Å and 2 H at 2.12 to 2.28 Å, and 2 H atoms have moved 1.5 to 1.8 Å off their sites.", "At a charge of −1, HSE06 leaves a force of 1.0 eV/Å, net of any in the perfect cell, on an atom, so that state might gain up to some tenths of an eV by relaxing.", "At a charge of −1 the defect has more electrons than its kind usually holds. The extra electrons may be trapped on the host's atoms beside it, and no run shows whether they would be lower if trapped far away.", "HSE06 often makes so wide a gap too narrow, by a few tenths of an eV or, in the widest, by over 2 eV, so levels may lie further from one edge or both than is given, and one just inside the true gap may be missed."], "on_the_method": {"known_error": "This sort of defect wasn't checked systematically, but donors' levels deeper than 0.1 eV were 0.3 eV from measured ones on average, and anion vacancies' 0.5 eV."}}, "run_times": {"this_property": ["Our DFT code, r²SCAN single point, 2 runs (80 atoms): 9 s (16 k-points) and 26 s (60 k-points) on 16 vCPUs (AMD EPYC).", "Our DFT code, r²SCAN single point with band energies, 3 runs (80 atoms): from 11 s (16 k-points, bands at 5 k-points) to 33 s (16 k-points, bands at 44 k-points) on 16 vCPUs (AMD EPYC), summing to 57 s.", "Our DFT code, HSE06 single point with band energies (80 atoms, 8 k-points, bands at 2 k-points): 3.5 min on 32 vCPUs (AMD EPYC).", "Our DFT code, r²SCAN DFPT Γ-point phonons, permittivity and Born charges with their ground state (80 atoms, 16 k-points, further k-points of its own for the field's response): 4.7 min on 16 vCPUs (AMD EPYC).", "pydefect, finite-size charge corrections, 11 runs: 2 to 4 s each on 4 vCPUs, summing to 38 s.", "Its runs, timed or not, include those on the perfect crystal, and the semilocal search for the defect's structures."]}}